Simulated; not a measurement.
{"formula": "Sc3AsP2", "space_group": "P-3m1", "property": "Bader charges", "method": {"name": "r²SCAN, with Bader's analysis of the density", "program": "our DFT code", "known_error": "In our tests on over 100 crystals, our DFT code's and VASP's mean charges of an element differed by 0.01 e in the median, and by about 0.3 e at most, in perchlorates, where our DFT code's match a calculation with all the electrons."}, "notes": ["A Bader charge is not an oxidation state: in a salt it's usually smaller, and in an alloy it also counts how the atoms share the space.", "Our own script averages the atoms' charges, and gives any maximum of the density on a bond between two like atoms of a non-metal or metalloid to those atoms.", "Electrons between the atoms, as in an electride, count as an atom's unless the density has a maximum there."], "values": {"mean_charges_e": {"Sc": 1.7, "As": -1.63, "P": -1.73}, "mean_basin_volumes_Å3": {"Sc": 10.7, "As": 29.0, "P": 27.5}}, "structure": {"cell": {"a": 3.796, "c": 9.306}, "sites": [["Sc", "1a", 0, 0, 0], ["Sc", "2d", "1/3", "2/3", 0.3268], ["As", "1b", 0, 0, 0.5], ["P", "2d", "1/3", "2/3", 0.836]], "relaxed_in": "r²SCAN", "starting_structure": "a calculated one from the Open Quantum Materials Database"}, "ground_state": {"method": "r²SCAN", "program": "our DFT code", "energy_above_hull_meV_per_atom": 3, "magnetic_order": "none"}, "run_times": {"this_property": ["Our DFT code, r²SCAN single point with Bader charges (6 atoms, 882 k-points): 14 s on 4 vCPUs (AMD EPYC)."]}}